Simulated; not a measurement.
{"formula": "Ba3La2UP6", "space_group": "C2/m", "property": "spin–orbit splittings at the band edges", "method": {"name": "r²SCAN with spin–orbit coupling", "program": "dft", "known_error": "In our tests on 11 semiconductors with no atom heavier than tellurium, r²SCAN's split-off energies were typically 5% under the measured ones (in Carrier and Wei, arXiv:cond-mat/0403409), while its gaps are usually too narrow, and its spin splittings have had only one test against measurement (Sakano et al., arXiv:1205.3005)."}, "notes": ["The bands, and so the gap, were made self-consistent with spin–orbit coupling, with no atom moved.", "The crystal has an inversion, which with time reversal keeps every level twofold, so no band's spins are split.", "Coordinates of k are in the reciprocal axes of the conventional cell."], "caution": "The crystal's structure or ground state is in some doubt; see the notes after the results.", "structure": {"cell": {"a": 7.464, "b": 12.911, "c": 7.718, "beta": 108.8}, "sites": [["Ba", "2a", 0, 0, 0], ["Ba", "4g", 0, 0.3291, 0], ["La", "4h", 0, 0.166, 0.5], ["U", "2d", 0, 0.5, 0.5], ["P", "4i", 0.2671, 0, 0.7083], ["P", "8j", 0.2206, 0.3481, 0.7067]], "relaxed_in": "r²SCAN+rVV10", "starting_structure": "a calculated one from the Alexandria database"}, "values": {"r²SCAN_gap_without_the_coupling_eV": 0.76, "r²SCAN_gap_with_the_coupling_eV": 0.67, "valence_top_at": "near k = (0.14, 1, 0.36)", "conduction_bottom_at": "zone-boundary point k = (0, 0, 0.5)", "valence_spin_splitting_meV": 0, "valence_spin_splitting_coefficient_α_eV_Å": 0, "conduction_spin_splitting_meV": 0, "conduction_spin_splitting_coefficient_α_eV_Å": 0}, "ground_state": {"method": "r²SCAN+rVV10", "program": "dft", "energy_above_hull_meV_per_atom": 43, "magnetic_order": "none"}, "notes_on_the_results": {"notes": ["Without the coupling, neither edge is a threefold level that lies clear of the other bands, so no split-off energy is given.", "The remaining notes are on the crystal's structure and ground state.", "At its size, the gap in r²SCAN+rVV10 is typically 20 to 40% too narrow, by our tests, and can be under half the real one."]}, "run_times": {"this_property": ["r²SCAN single point, 2 runs (12 atoms): 17 s (3×3×3 k-mesh) and 39 s (5×5×5 k-mesh) on 4 vCPUs (Intel Xeon).", "r²SCAN single point with band energies, 2 runs (12 atoms, 80 k-points): 12 s (bands at 54 k-points) and 31 s (bands at 137 k-points) on 16 vCPUs (Intel Xeon).", "r²SCAN single point with band energies (12 atoms, 80 k-points, bands at 20 k-points): 37 s on 4 vCPUs (Intel Xeon).", "r²SCAN+SOC single point with band energies (12 atoms, 45 k-points, with a search for the band edges over many further k-points): 44 s on 16 vCPUs (Intel Xeon).", "Together these used 29 vCPU-minutes."]}}